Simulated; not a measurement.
{"formula": "Y5AuSe4", "space_group": "I4/m", "property": "relaxed structure and formation energy", "method": {"name": "r²SCAN", "program": "our DFT code", "known_error": "On compounds other than oxides and halides in our tests, it missed measured formation enthalpies by 0.06 eV per atom and volumes by 1.6% on average. Its competing phases and elements may have used one too. Put on one zero, their energies agreed within 0.13 meV per atom in nine of ten, but about one magnetic run in fifty ended in another state."}, "notes": ["A learned potential took the relaxation's first steps, and DFT finished it. No distortion of lower symmetry was looked for, except any that an order of spins or orbitals brings, so the crystal may be unstable against one.", "The values with spin–orbit coupling rest on a further run, with no atom moved. All the others leave it out. In our tests on six compounds, our DFT code and VASP differed by 0.01 eV per atom on average in the coupling's effect on the formation energy.", "The hull is built from a list of measured and predicted phases of these elements, in the same method. Most of those were relaxed by a learned potential and then loosely by DFT, which in a few left the potential's cell as it was.", "In our tests the cohesive energies of 22 transition metals missed by 0.4 eV per atom on average, and a compound carries its elements' errors in proportion.", "The states at the Fermi level are averaged over about 0.1 eV.", "A label such as Y1 counts that element's sites, in the structure's order.", "The formation energy is relative to hcp Y (ferromagnetic in r²SCAN, unlike the real metal; the moments lower that metal by about 40 meV per Y atom), fcc Au and trigonal Se.", "Our list of phases has no other structure of this formula, so none was compared."], "structure": {"cell": {"a": 9.175, "c": 5.828}, "sites": [["Y", "2a", 0, 0, 0], ["Y", "8h", 0.2061, 0.4006, 0], ["Au", "2b", 0, 0, 0.5], ["Se", "8h", 0.096, 0.6958, 0]], "relaxed_in": "r²SCAN", "before_relaxation": {"source": "a calculated one from the Alexandria database", "space_group": "I4/m", "cell": {"a": 9.187, "c": 5.851}, "sites": [["Y", "2a", 0, 0, 0], ["Y", "8h", 0.202, 0.3989, 0], ["Au", "2b", 0, 0, 0.5], ["Se", "8h", 0.0973, 0.6965, 0]]}}, "values": {"formation_energy_eV_per_atom": -1.834, "energy_above_hull_meV_per_atom": 4, "cohesive_energy_eV_per_atom": 5.25, "band_gap_eV": 0.0, "states_at_fermi_level_per_eV_per_atom": 0.27, "unenhanced_sommerfeld_coefficient_mJ_per_K2_per_mol_of_atoms": 0.64, "density_g_per_cm3": 6.48, "volume_Å3_per_atom": 24.53, "magnetic_order": "none", "formation_energy_with_spin_orbit_eV_per_atom": -1.846, "band_gap_with_spin_orbit_eV": 0.0, "states_at_fermi_level_with_spin_orbit_per_eV_per_atom": 0.31, "dimensions_of_bonding": 3, "is_polar": false, "nearest_neighbours_Å": {"Y–Au": 2.85, "Y–Se": 2.89}, "neighbours": {"Y1": "2 Au at 2.91 Å and 4 Se at 2.93 Å", "Y2": "1 Au at 2.85 Å and 5 Se at 2.89 to 2.94 Å", "Au": "6 Y (4 at 2.85 and 2 at 2.91 Å) [octahedron]", "Se": "6 Y at 2.89 to 2.94 Å"}, "lowest_mixture_of_other_formulas": [{"formula": "Y6AuSe5", "space_group": "C2/m", "share_of_atoms": 0.96, "formation_energy_eV_per_atom": -1.874, "structure_is_from": "Alexandria"}, {"formula": "YAu", "space_group": "Cmcm", "share_of_atoms": 0.04, "formation_energy_eV_per_atom": -0.957, "structure_is_from": "the Materials Project"}], "energy_above_that_mixture_meV_per_atom": 4}, "notes_on_the_results": {"notes": ["Through its 4 Se, Y1 shares edges with 4 Y, and corners with 12 Y (Y–Se–Y 88 to 177°). Through its 5 Se, Y2 shares edges with 8 Y, and corners with 9 Y (Y–Se–Y 87 to 180°). That count leaves out Au.", "The relaxed crystal is itself among the listed phases, one from Alexandria.", "No lower state came from starting with parallel spins.", "It has no gap, as the valence and conduction bands overlap, by at least 0.66 eV.", "With spin–orbit coupling it has no gap, as the valence and conduction bands overlap by at least 0.55 eV. Without it there is none, as they overlap by at least 0.66 eV. The two overlaps come from different k-points, so a change in them needn't all be the coupling's."]}, "run_times": {"relaxation_and_ground_state": ["The learned potential PET-MAD, first guess at the structure, which DFT may not use (10 atoms): 14 s on 4 vCPUs (Intel Xeon).", "Our DFT code, r²SCAN single point, 5 runs (10 atoms): from 10 s (160 k-points, spin-polarised, light settings) to 19 s (360 k-points) on 4 vCPUs, summing to 68 s.", "Our DFT code, r²SCAN relaxation (10 atoms, 160 k-points, 5 steps): 11 s on 4 vCPUs (AMD EPYC 9R45).", "Our DFT code, r²SCAN single point with band energies, 4 runs (10 atoms, 180 k-points): from 17 s (bands at 6 k-points) to 60 s (bands at 415 k-points) on 4 vCPUs, summing to 2.1 min.", "Our DFT code, r²SCAN single point with density of states (10 atoms, 5×5×5 k-mesh, 10×10×10 k-mesh for the density of states): 19 s on 4 vCPUs (Intel Xeon 6975P-C).", "Our DFT code, r²SCAN+SOC single point with density of states (10 atoms, 5×5×5 k-mesh, 10×10×10 k-mesh for the density of states): 4 s on one H100 GPU.", "Our DFT code, r²SCAN+SOC single point with band energies (10 atoms, 5×5×5 k-mesh, bands at 11 k-points): 23 s on 4 vCPUs (Intel Xeon 6975P-C).", "Together these used 17 vCPU-minutes and 4 s of an H100."]}}